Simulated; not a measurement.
{"series": "on bare α-Al₂O₃(0001): HfL₄ dissociates at its bond to L", "what_changes": "the ligand L", "about": "These values are gathered from the members' own records, and the series may have further members that aren't given here. A pair of members is compared in the methods that have both. The methods disagree on it if two put it in opposite orders, each by more than any stated margin, and it's otherwise too close to tell if one is within that margin. Signs are counted likewise. A percentage is null where the mean size is within the margin. Agreement between methods doesn't show that they're right.", "quantities": [{"quantity": "the barrier from the lowest earlier minimum on the surface to the saddle, in eV", "methods_and_checks": ["Plane-wave PAW DFT on slabs in the DFT code, with no zero-point terms. A learned potential proposed the structures, r²SCAN+rVV10 converged them, and any other method is a single point on those. This sort of step missed our check against measurements. Against 2 measured activation energies of water's and methanol's sticking on Si(001), with zero-point terms added, r²SCAN+rVV10 was off by 0.45 eV on average (123% of their mean size), and too low in each. On the same structures the error was 0.27 eV (74%) in HSE06-D3(BJ), 0.33 eV (92%) in rev-vdW-DF2, 0.15 eV (40%) in RPBE. An apparent activation energy of sticking is only a rough measure of the saddle's energy from the gas. No precursor was checked. RPBE has no dispersion term, so can put a state that dispersion binds, as it does a large adsorbed molecule, far too high. The methods' agreement is therefore also counted without it."], "members": [{"member": "Cl", "r²SCAN+rVV10": 0.34, "HSE06-D3(BJ)": 0.34, "rev-vdW-DF2": 0.31, "RPBE": 0.03, "ωB97M-V": 0.38}, {"member": "NEtMe", "note": "Its own record lists a doubt. Its saddle is very loose, or another motion's.", "r²SCAN+rVV10": 0.48, "HSE06-D3(BJ)": 0.5, "rev-vdW-DF2": 0.42, "RPBE": 0.3, "ωB97M-V": 0.52}], "agreement": {"margin": 0.03, "all methods but RPBE": {"on_each_member's_sign": {"agree": 2, "disagree": 0}, "on_each_pair's_order": {"agree": 1, "disagree": 0}}, "all methods": {"on_each_member's_sign": {"agree": 1, "disagree": 0, "too_close_to_tell": 1}, "on_each_pair's_order": {"agree": 1, "disagree": 0}}, "HSE06-D3(BJ) against r²SCAN+rVV10": {"on_each_member's_sign": {"agree": 2, "disagree": 0}, "on_each_pair's_order": {"agree": 1, "disagree": 0}, "mean_difference": 0.01, "mean_absolute_difference_as_percent_of_the_mean_size": 2.4, "mean_absolute_difference_in_changes_between_members_as_percent_of_their_mean_size": 14.3}, "rev-vdW-DF2 against r²SCAN+rVV10": {"on_each_member's_sign": {"agree": 2, "disagree": 0}, "on_each_pair's_order": {"agree": 1, "disagree": 0}, "mean_difference": -0.045, "mean_absolute_difference_as_percent_of_the_mean_size": 11.0, "mean_absolute_difference_in_changes_between_members_as_percent_of_their_mean_size": 21.4}, "ωB97M-V against r²SCAN+rVV10": {"on_each_member's_sign": {"agree": 2, "disagree": 0}, "on_each_pair's_order": {"agree": 1, "disagree": 0}, "mean_difference": 0.04, "mean_absolute_difference_as_percent_of_the_mean_size": 9.8, "mean_absolute_difference_in_changes_between_members_as_percent_of_their_mean_size": 0.0}, "RPBE against r²SCAN+rVV10": {"on_each_member's_sign": {"agree": 1, "disagree": 0, "too_close_to_tell": 1}, "on_each_pair's_order": {"agree": 1, "disagree": 0}, "mean_difference": -0.245, "mean_absolute_difference_as_percent_of_the_mean_size": 59.8, "mean_absolute_difference_in_changes_between_members_as_percent_of_their_mean_size": 92.9}}}, {"quantity": "the largest rise on the whole way from the reactants to the products, any desorption included, in eV", "methods_and_checks": ["Plane-wave PAW DFT on slabs in the DFT code, with no zero-point terms. A learned potential proposed the structures, r²SCAN+rVV10 converged them, and any other method is a single point on those. This sort of step missed our check against measurements. Against 2 measured activation energies of water's and methanol's sticking on Si(001), with zero-point terms added, r²SCAN+rVV10 was off by 0.45 eV on average (123% of their mean size), and too low in each. On the same structures the error was 0.27 eV (74%) in HSE06-D3(BJ), 0.33 eV (92%) in rev-vdW-DF2, 0.15 eV (40%) in RPBE. An apparent activation energy of sticking is only a rough measure of the saddle's energy from the gas. No precursor was checked. RPBE has no dispersion term, so can put a state that dispersion binds, as it does a large adsorbed molecule, far too high. The methods' agreement is therefore also counted without it."], "members": [{"member": "Cl", "r²SCAN+rVV10": 0.34, "HSE06-D3(BJ)": 0.34, "rev-vdW-DF2": 0.31, "RPBE": 0.03, "ωB97M-V": 0.38}, {"member": "NEtMe", "note": "Its own record lists a doubt. Its saddle is very loose, or another motion's.", "r²SCAN+rVV10": 0.48, "HSE06-D3(BJ)": 0.5, "rev-vdW-DF2": 0.42, "RPBE": 0.3, "ωB97M-V": 0.52}], "agreement": {"margin": 0.03, "all methods but RPBE": {"on_each_member's_sign": {"agree": 2, "disagree": 0}, "on_each_pair's_order": {"agree": 1, "disagree": 0}}, "all methods": {"on_each_member's_sign": {"agree": 1, "disagree": 0, "too_close_to_tell": 1}, "on_each_pair's_order": {"agree": 1, "disagree": 0}}, "HSE06-D3(BJ) against r²SCAN+rVV10": {"on_each_member's_sign": {"agree": 2, "disagree": 0}, "on_each_pair's_order": {"agree": 1, "disagree": 0}, "mean_difference": 0.01, "mean_absolute_difference_as_percent_of_the_mean_size": 2.4, "mean_absolute_difference_in_changes_between_members_as_percent_of_their_mean_size": 14.3}, "rev-vdW-DF2 against r²SCAN+rVV10": {"on_each_member's_sign": {"agree": 2, "disagree": 0}, "on_each_pair's_order": {"agree": 1, "disagree": 0}, "mean_difference": -0.045, "mean_absolute_difference_as_percent_of_the_mean_size": 11.0, "mean_absolute_difference_in_changes_between_members_as_percent_of_their_mean_size": 21.4}, "ωB97M-V against r²SCAN+rVV10": {"on_each_member's_sign": {"agree": 2, "disagree": 0}, "on_each_pair's_order": {"agree": 1, "disagree": 0}, "mean_difference": 0.04, "mean_absolute_difference_as_percent_of_the_mean_size": 9.8, "mean_absolute_difference_in_changes_between_members_as_percent_of_their_mean_size": 0.0}, "RPBE against r²SCAN+rVV10": {"on_each_member's_sign": {"agree": 1, "disagree": 0, "too_close_to_tell": 1}, "on_each_pair's_order": {"agree": 1, "disagree": 0}, "mean_difference": -0.245, "mean_absolute_difference_as_percent_of_the_mean_size": 59.8, "mean_absolute_difference_in_changes_between_members_as_percent_of_their_mean_size": 92.9}}}, {"quantity": "the saddle's energy from the gas, in eV", "methods_and_checks": ["Plane-wave PAW DFT on slabs in the DFT code, with no zero-point terms. A learned potential proposed the structures, r²SCAN+rVV10 converged them, and any other method is a single point on those. This sort of step missed our check against measurements. Against 2 measured activation energies of water's and methanol's sticking on Si(001), with zero-point terms added, r²SCAN+rVV10 was off by 0.45 eV on average (123% of their mean size), and too low in each. On the same structures the error was 0.27 eV (74%) in HSE06-D3(BJ), 0.33 eV (92%) in rev-vdW-DF2, 0.15 eV (40%) in RPBE. An apparent activation energy of sticking is only a rough measure of the saddle's energy from the gas. No precursor was checked. RPBE has no dispersion term, so can put a state that dispersion binds, as it does a large adsorbed molecule, far too high. The methods' agreement is therefore also counted without it."], "members": [{"member": "Cl", "r²SCAN+rVV10": -4.03, "HSE06-D3(BJ)": -4.28, "rev-vdW-DF2": -3.64, "RPBE": -2.28, "ωB97M-V": -4.1}, {"member": "NEtMe", "note": "Its own record lists a doubt. Its saddle is very loose, or another motion's.", "r²SCAN+rVV10": -5.74, "HSE06-D3(BJ)": -6.14, "rev-vdW-DF2": -5.17, "RPBE": -2.05, "ωB97M-V": -6.06}], "agreement": {"margin": 0.03, "all methods but RPBE": {"on_each_member's_sign": {"agree": 2, "disagree": 0}, "on_each_pair's_order": {"agree": 1, "disagree": 0}}, "all methods": {"on_each_member's_sign": {"agree": 2, "disagree": 0}, "on_each_pair's_order": {"agree": 0, "disagree": 1}}, "HSE06-D3(BJ) against r²SCAN+rVV10": {"on_each_member's_sign": {"agree": 2, "disagree": 0}, "on_each_pair's_order": {"agree": 1, "disagree": 0}, "mean_difference": -0.325, "mean_absolute_difference_as_percent_of_the_mean_size": 6.7, "mean_absolute_difference_in_changes_between_members_as_percent_of_their_mean_size": 8.8}, "rev-vdW-DF2 against r²SCAN+rVV10": {"on_each_member's_sign": {"agree": 2, "disagree": 0}, "on_each_pair's_order": {"agree": 1, "disagree": 0}, "mean_difference": 0.48, "mean_absolute_difference_as_percent_of_the_mean_size": 9.8, "mean_absolute_difference_in_changes_between_members_as_percent_of_their_mean_size": 10.5}, "ωB97M-V against r²SCAN+rVV10": {"on_each_member's_sign": {"agree": 2, "disagree": 0}, "on_each_pair's_order": {"agree": 1, "disagree": 0}, "mean_difference": -0.195, "mean_absolute_difference_as_percent_of_the_mean_size": 4.0, "mean_absolute_difference_in_changes_between_members_as_percent_of_their_mean_size": 14.6}, "RPBE against r²SCAN+rVV10": {"on_each_member's_sign": {"agree": 2, "disagree": 0}, "on_each_pair's_order": {"agree": 0, "disagree": 1}, "mean_difference": 2.72, "mean_absolute_difference_as_percent_of_the_mean_size": 55.7, "mean_absolute_difference_in_changes_between_members_as_percent_of_their_mean_size": 113.5}}}, {"quantity": "the adsorption energy, in eV", "methods_and_checks": ["Plane-wave PAW DFT on slabs in the DFT code, with no zero-point terms. A learned potential proposed the structures, r²SCAN+rVV10 converged them, and any other method is a single point on those. This sort of step missed our check against measurements. Against 2 measured activation energies of water's and methanol's sticking on Si(001), with zero-point terms added, r²SCAN+rVV10 was off by 0.45 eV on average (123% of their mean size), and too low in each. On the same structures the error was 0.27 eV (74%) in HSE06-D3(BJ), 0.33 eV (92%) in rev-vdW-DF2, 0.15 eV (40%) in RPBE. An apparent activation energy of sticking is only a rough measure of the saddle's energy from the gas. No precursor was checked. RPBE has no dispersion term, so can put a state that dispersion binds, as it does a large adsorbed molecule, far too high. The methods' agreement is therefore also counted without it."], "members": [{"member": "Cl", "r²SCAN+rVV10": -4.37, "HSE06-D3(BJ)": -4.62, "rev-vdW-DF2": -3.94, "RPBE": -2.32, "ωB97M-V": -4.48}, {"member": "NEtMe", "note": "Its own record lists a doubt.", "r²SCAN+rVV10": -6.22, "HSE06-D3(BJ)": -6.64, "rev-vdW-DF2": -5.6, "RPBE": -2.35, "ωB97M-V": -6.58}], "agreement": {"margin": 0.03, "all methods but RPBE": {"on_each_member's_sign": {"agree": 2, "disagree": 0}, "on_each_pair's_order": {"agree": 1, "disagree": 0}}, "all methods": {"on_each_member's_sign": {"agree": 2, "disagree": 0}, "on_each_pair's_order": {"agree": 0, "disagree": 0, "too_close_to_tell": 1}}, "HSE06-D3(BJ) against r²SCAN+rVV10": {"on_each_member's_sign": {"agree": 2, "disagree": 0}, "on_each_pair's_order": {"agree": 1, "disagree": 0}, "mean_difference": -0.335, "mean_absolute_difference_as_percent_of_the_mean_size": 6.3, "mean_absolute_difference_in_changes_between_members_as_percent_of_their_mean_size": 9.2}, "rev-vdW-DF2 against r²SCAN+rVV10": {"on_each_member's_sign": {"agree": 2, "disagree": 0}, "on_each_pair's_order": {"agree": 1, "disagree": 0}, "mean_difference": 0.525, "mean_absolute_difference_as_percent_of_the_mean_size": 9.9, "mean_absolute_difference_in_changes_between_members_as_percent_of_their_mean_size": 10.3}, "ωB97M-V against r²SCAN+rVV10": {"on_each_member's_sign": {"agree": 2, "disagree": 0}, "on_each_pair's_order": {"agree": 1, "disagree": 0}, "mean_difference": -0.235, "mean_absolute_difference_as_percent_of_the_mean_size": 4.4, "mean_absolute_difference_in_changes_between_members_as_percent_of_their_mean_size": 13.5}, "RPBE against r²SCAN+rVV10": {"on_each_member's_sign": {"agree": 2, "disagree": 0}, "on_each_pair's_order": {"agree": 0, "disagree": 0, "too_close_to_tell": 1}, "mean_difference": 2.96, "mean_absolute_difference_as_percent_of_the_mean_size": 55.9, "mean_absolute_difference_in_changes_between_members_as_percent_of_their_mean_size": 98.4}}}, {"quantity": "the reaction energy, in eV", "methods_and_checks": ["Plane-wave PAW DFT on slabs in the DFT code, with no zero-point terms. A learned potential proposed the structures, r²SCAN+rVV10 converged them, and any other method is a single point on those. This sort of step missed our check against measurements. Against 2 measured activation energies of water's and methanol's sticking on Si(001), with zero-point terms added, r²SCAN+rVV10 was off by 0.45 eV on average (123% of their mean size), and too low in each. On the same structures the error was 0.27 eV (74%) in HSE06-D3(BJ), 0.33 eV (92%) in rev-vdW-DF2, 0.15 eV (40%) in RPBE. An apparent activation energy of sticking is only a rough measure of the saddle's energy from the gas. No precursor was checked. RPBE has no dispersion term, so can put a state that dispersion binds, as it does a large adsorbed molecule, far too high. The methods' agreement is therefore also counted without it."], "members": [{"member": "Cl", "r²SCAN+rVV10": -4.51, "HSE06-D3(BJ)": -4.83, "rev-vdW-DF2": -4.07, "RPBE": -2.83, "ωB97M-V": -4.57}, {"member": "NEtMe", "note": "Its own record lists a doubt.", "r²SCAN+rVV10": -6.16, "HSE06-D3(BJ)": -6.7, "rev-vdW-DF2": -5.65, "RPBE": -2.95, "ωB97M-V": -6.46}], "agreement": {"margin": 0.03, "all methods but RPBE": {"on_each_member's_sign": {"agree": 2, "disagree": 0}, "on_each_pair's_order": {"agree": 1, "disagree": 0}}, "all methods": {"on_each_member's_sign": {"agree": 2, "disagree": 0}, "on_each_pair's_order": {"agree": 1, "disagree": 0}}, "HSE06-D3(BJ) against r²SCAN+rVV10": {"on_each_member's_sign": {"agree": 2, "disagree": 0}, "on_each_pair's_order": {"agree": 1, "disagree": 0}, "mean_difference": -0.43, "mean_absolute_difference_as_percent_of_the_mean_size": 8.1, "mean_absolute_difference_in_changes_between_members_as_percent_of_their_mean_size": 13.3}, "rev-vdW-DF2 against r²SCAN+rVV10": {"on_each_member's_sign": {"agree": 2, "disagree": 0}, "on_each_pair's_order": {"agree": 1, "disagree": 0}, "mean_difference": 0.475, "mean_absolute_difference_as_percent_of_the_mean_size": 8.9, "mean_absolute_difference_in_changes_between_members_as_percent_of_their_mean_size": 4.2}, "ωB97M-V against r²SCAN+rVV10": {"on_each_member's_sign": {"agree": 2, "disagree": 0}, "on_each_pair's_order": {"agree": 1, "disagree": 0}, "mean_difference": -0.18, "mean_absolute_difference_as_percent_of_the_mean_size": 3.4, "mean_absolute_difference_in_changes_between_members_as_percent_of_their_mean_size": 14.5}, "RPBE against r²SCAN+rVV10": {"on_each_member's_sign": {"agree": 2, "disagree": 0}, "on_each_pair's_order": {"agree": 1, "disagree": 0}, "mean_difference": 2.44, "mean_absolute_difference_as_percent_of_the_mean_size": 45.8, "mean_absolute_difference_in_changes_between_members_as_percent_of_their_mean_size": 92.7}}}]}